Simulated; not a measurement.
{"formula": "BaCu2P4", "space_group": "Fddd", "property": "vacancy", "of": {"defect": "Ba vacancy", "charge": 0}, "method": {"name": "r²SCAN supercell, relaxed in a fixed cell", "program": "dft", "known_error": "In 25 pure metals the vacancy's energy was 0.3 eV from the measured one on average and up to 1.1 eV off; no alloy or metallic compound was checked, and of magnetic compounds only two oxides, whose O vacancies were 0.3 and 0.9 eV too high."}, "notes": ["It is in a supercell of 56 atoms that repeats every 10.2 Å.", "In the compound the chemical potential of Ba is at most its element's, and wherever it is lower, the vacancy costs less by as much."], "values": {"formation_energy_with_its_atom_put_in_its_element_eV": 3.86, "the_same_with_no_atom_moved_eV": 3.99, "element_as": "bcc Ba (space group Im-3m)", "change_of_net_moment_muB": 0.0}, "structure": {"origin_choice": 2, "cell": {"a": 5.436, "b": 10.204, "c": 18.948}, "sites": [["Ba", "8a", 0.125, 0.125, 0.125], ["Cu", "16g", 0.125, 0.125, 0.5033], ["P", "32h", 0.0578, 0.3154, 0.5707]], "relaxed_in": "r²SCAN", "starting_structure": "a calculated one from the Materials Project"}, "ground_state": {"method": "r²SCAN", "program": "dft", "energy_above_hull_meV_per_atom": 0, "magnetic_order": "none"}, "notes_on_the_results": {"notes": ["Relaxing moves the nearest atoms: 12 P by 0.04 Å inwards on average; 8 Cu by 0.02 Å inwards on average.", "A learned potential (PET-OMat) gave DFT its first guess, and found no other low minimum by pushing the atoms around this vacancy."]}, "run_times": {"this_property": ["The learned potential PET-OMat, relaxations of a supercell with a vacancy (55 atoms, 1 defect position): 34 s on 16 vCPUs (AMD EPYC).", "r²SCAN relaxation in a fixed cell, 2 runs (3×3×3 k-mesh): 36 s (55 atoms, 4 steps) and 45 s (56 atoms, 5 steps) on 16 vCPUs (AMD EPYC).", "r²SCAN single point, 5 runs: from 30 s (55 atoms, 3×3×3 k-mesh) to 1.8 min (55 atoms, 144 k-points) on 16 vCPUs (AMD EPYC), summing to 4.8 min.", "r²SCAN single point (14 atoms, 108 k-points): 12 s on 4 vCPUs (AMD EPYC).", "Together these used 1.8 vCPU-hours.", "Its runs, timed or not, include those on the perfect crystal, but not any shared ones behind its element's energy."]}}